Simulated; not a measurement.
{"material": "amorphous Nb₃₅Ti₃₅Ta₃₀ oxide", "nominal_atomic_percent": {"Nb": 10.53, "O": 69.92, "Ta": 9.02, "Ti": 10.53}, "how_its_cells_were_made": "The learned potential PET-MAD-S 1.6 cooled 6 melts of about 102 atoms (starting temperature 4100 to 4500 K) at 90 to 99 K/ps, with its pressure corrected to DFT's, to 45% of their starting temperature, and then to 300 K in a few ps. VASP, in r²SCAN+rVV10 without spin, then relaxed each glass's atoms and volume at 0 K. Springs kept the hot anions from pairing. So fast a quench leaves more disorder than a real glass has, and the composition may really crystallise or unmix.", "cell": "Number 3 of 6. One cell's values scatter about the glass's.", "atoms_in_the_cell": {"Nb": 10, "O": 72, "Ta": 10, "Ti": 11}, "structure": {"method": "A learned potential's quench, last relaxed in r²SCAN+rVV10 by our DFT code.", "cubic_cell_side_angstrom": 10.963, "positions_angstrom": {"Nb": [[10.42, 9.54, 2.99], [9.24, 7.53, 6.81], [5.49, 9.5, 5.69], [7.26, 6.61, 4.05], [2.59, 3.9, 7.98], [8.79, 2.35, 0.63], [0.85, 0.44, 10.93], [2.94, 8.67, 10.77], [1.52, 8.11, 5.7], [7.85, 8.19, 0.88]], "O": [[3.06, 1.23, 4.48], [1.87, 2.8, 9.4], [4.05, 9.5, 4.55], [4.81, 3.29, 4.14], [7.62, 8.7, 6.26], [4.05, 6.75, 0.04], [1.84, 5.9, 1.94], [6.86, 2.09, 3.42], [5.56, 10.69, 2.76], [9.15, 2.82, 5.91], [3.27, 5.63, 8.42], [6.99, 7.4, 10.31], [0.77, 4.63, 8.2], [8.54, 9.64, 2.62], [4.07, 0.92, 9.73], [7.51, 3.52, 1.27], [6.46, 1.8, 8.52], [10.02, 2.94, 8.15], [5.59, 6.3, 8.49], [1.83, 9.94, 6.41], [2.09, 10.2, 10.12], [6.19, 8.7, 1.4], [7.85, 6.87, 2.31], [8.8, 6.91, 4.95], [4.34, 3.39, 8.98], [1.73, 3.99, 6.16], [8.76, 9.52, 10.76], [0.08, 10.45, 1.29], [9.27, 6.68, 0.0], [0.3, 0.53, 3.52], [4.02, 7.23, 2.82], [10.35, 5.37, 2.19], [6.32, 4.92, 10.47], [9.83, 5.53, 6.63], [4.17, 4.49, 6.24], [4.41, 8.83, 9.53], [1.35, 9.32, 4.02], [0.85, 6.69, 4.5], [9.7, 2.45, 2.46], [7.91, 0.83, 1.3], [0.57, 1.58, 5.68], [8.47, 1.46, 9.76], [6.66, 2.87, 6.32], [0.25, 7.64, 6.94], [6.05, 6.03, 5.76], [3.42, 9.33, 1.43], [0.58, 5.06, 10.71], [9.99, 9.37, 5.04], [3.03, 7.19, 6.17], [2.22, 3.86, 3.58], [10.75, 2.2, 0.04], [4.94, 2.36, 1.16], [7.0, 9.75, 8.85], [7.1, 4.68, 3.94], [2.27, 1.52, 0.75], [5.22, 8.19, 7.05], [8.52, 0.61, 7.32], [4.92, 10.89, 6.94], [3.31, 2.22, 6.95], [8.86, 0.63, 4.43], [7.77, 4.31, 8.3], [6.13, 8.19, 4.1], [6.87, 10.66, 5.06], [10.75, 3.92, 4.51], [10.63, 7.98, 2.16], [9.47, 9.36, 7.66], [1.35, 7.66, 10.92], [8.4, 6.85, 8.29], [10.67, 0.05, 9.45], [3.5, 4.34, 0.2], [9.16, 4.11, 10.39], [5.14, 4.97, 2.19]], "Ta": [[7.95, 5.54, 9.77], [0.76, 5.23, 3.38], [8.07, 2.53, 7.67], [7.23, 0.33, 3.08], [3.15, 3.08, 4.99], [1.61, 0.14, 4.95], [4.73, 1.43, 8.11], [8.84, 10.55, 9.15], [10.1, 2.02, 4.21], [10.69, 3.98, 6.57]], "Ti": [[0.06, 3.65, 9.76], [4.59, 5.21, 9.9], [3.69, 5.87, 1.63], [0.06, 6.48, 0.72], [4.74, 8.89, 2.75], [5.98, 3.34, 2.28], [8.62, 10.25, 5.95], [4.57, 6.33, 6.94], [5.98, 4.16, 5.33], [5.97, 8.3, 8.89], [3.6, 2.41, 10.89]]}}, "density": {"method": "The volume that VASP's r²SCAN+rVV10 gave after the learned potential's quench.", "known_error": "It was 4% from the measured density (root mean square) in 45 oxide glasses and dense films.", "g_per_cm3": 5.57}, "thermal_conductivity": {"method": "Calculated by the harmonic theory of Allen and Feldman, in r²SCAN+rVV10 without spin, by our plane-wave PAW DFT code. That relaxed the cell's atoms again at its volume, to 0.003 eV/Å, and found its force constants by perturbation theory, at 500 eV and Γ. They were interpolated to 4×4×4 wavevectors, with the long-ranged forces of the Born charges. A mode's diffusivity sums its couplings to the others by the heat flux, and we gave that sum's delta function a Gaussian's standard deviation of 1.1 meV, which is four spacings of the lower half of the modes. The modes have Bose–Einstein statistics, and the structure is frozen at every temperature. Anharmonicity, the long free paths of sound waves, any electrons' heat and a film's interfaces are left out.", "known_error": "It usually reads low, and it failed its check on films. For about 55 bulk oxide glasses at room temperature, it gave a median 0.8 of the measured value, and 0.65 to 1.1 for eight in ten. About a quarter of those were measured as diffusivities, which we multiplied by our own heat capacities. For 19 oxide and nitride films the median was 0.8 too, but that range was 0.5 to 1.6, and it predicted the changes between one laboratory's films no better than assuming none. In–Zn and In–Ga–Zn oxides read 0.45 to 0.75, and no oxide of Hf or Zr could be checked. Other temperatures are nearly unchecked, and the cold values can be much lower still, as Si₃N₄'s was at 100 K.", "at_300_k_w_per_m_k": 0.848, "along_x_y_and_z_at_300_k_w_per_m_k": [0.848, 0.864, 0.833], "by_temperature_w_per_m_k": {"100 K": 0.405, "150 K": 0.572, "200 K": 0.694, "250 K": 0.783, "300 K": 0.848, "400 K": 0.934, "500 K": 0.983, "600 K": 1.01}}, "dielectric_response": {"method": "Perturbation theory in r²SCAN+rVV10 by our DFT code, on a shifted 2×2×2 mesh, with the ions' part from the harmonic modes at Γ. One soft mode can dominate that part in a cell.", "known_error": "These weren't themselves checked against measurements. In 356 oxide cells both constants were a median 2% above those of a method in VASP, whose static constant erred by about 25% against measured oxides. That one was 1.6 to 1.8 times too high for five of nine films with much La or Zr, and only 0.4 to 0.6 of the four highest measured constants, those of Nb₂O₅, SrTa₂O₆, LaLuO₃ and a bismuth borate.", "electronic_dielectric_constant": 4.97, "static_dielectric_constant": 23.7, "mean_born_charges_e": {"Nb": 6.38, "O": -2.58, "Ta": 6.28, "Ti": 5.35}}, "run_times": ["r²SCAN+rVV10 relaxation, perturbation theory with a field and Allen–Feldman sums in our DFT code (103 atoms): 561 s on 16 vCPUs (AMD EPYC)."]}